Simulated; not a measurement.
{"formula": "CoZnSn", "space_group": "Pnma", "property": "orbital make-up of the electronic states", "method": {"name": "r²SCAN, with Löwdin's projections of the states", "program": "our DFT code", "known_error": "In our tests on 61 crystals, our DFT code and VASP agreed within 0.05 eV on a centre and 1 point on a share nine times in ten, but another choice of orbitals often changes a share by 10 to 60% of itself, and typically moves a centre by 0.1 eV, or by 0.3 for an early metal's d and 0.7 for a metal's p."}, "notes": ["Our DFT code projects the states on free atoms' orbitals, made orthogonal by Löwdin's method, and our own script averages over energy, so counts and shares are approximate.", "A shell's centre is the mean energy of the middle 80% of its filled states, over all its element's atoms, and its marks are the means around their 10% and 90% points. Its count includes its share of the bonds, so a formally empty shell has one too.", "In our tests against measurement (in arXiv:1505.05245 and arXiv:2007.11150), r²SCAN put the d states of Zn and Cd 1.6 to 3.2 eV too high.", "Energies are from the Fermi level, and states are counted down to −12 eV, or −17 for Zn 3d, Sn 5s and Sn 5p. A shell may have gaps between its marks, so its centre is a mean and needn't be a level. Weight in a distant band can pull a mark far out, and the centre too.", "Densities of states are of both spins, and are converged to about 5%, except beside narrow peaks and in dips. Those at the Fermi level are averaged over about 0.1 eV, so beside a steep edge they take in its tail.", "The rest of the states lies in shells that aren't named, such as most elements' outer s, or in no orbital, as between the atoms. Most metals' empty p shells aren't projected on, so their neighbours' counts and shares take in part of that weight.", "These states are calculated without spin–orbit coupling, which would split Sn 5p.", "The remaining notes are on the crystal's structure and ground state.", "r²SCAN puts the magnetic metals Cr, Fe and Co too low in energy beside many of their compounds, so one that has been made can seem unstable, most of all where that element is among its competing phases. r²SCAN puts grey tin, the reference for Sn, about 0.1 eV per atom too far below white tin, the metal (against the real difference in Mehl et al., arXiv:2010.07168). So a metal's formation energy can be about 0.1 eV too high for each Sn atom, as our fit to measured intermetallics also finds, with a wide scatter. That changes its energy above the hull only where elemental Sn is a competing phase."], "caution": "The crystal's structure or ground state is in some doubt; see the notes after the results.", "values": {"filled_shells": {"Co 3d": {"electrons_per_atom": 8.1, "centre_eV": -1.66, "lower_mark_eV": -3.4, "upper_mark_eV": -0.5}, "Zn 3d": {"electrons_per_atom": 10.0, "centre_eV": -7.47, "lower_mark_eV": -7.7, "upper_mark_eV": -7.1}, "Sn 5s": {"electrons_per_atom": 1.6, "centre_eV": -7.89, "lower_mark_eV": -10.0, "upper_mark_eV": -3.8}, "Sn 5p": {"electrons_per_atom": 3.2, "centre_eV": -3.44, "lower_mark_eV": -7.0, "upper_mark_eV": -1.0}}, "states_at_the_fermi_level_per_eV_per_atom": 0.55, "mean_states_per_eV_per_atom_in_ranges_from_the_fermi_level": {"−1.5 to 0 eV": 1.06, "−0.3 to 0 eV": 0.59, "0 to 0.3 eV": 0.5, "0 to 1.5 eV": 0.44}, "shares_at_the_fermi_level_percent": {"Co 3d": 66, "Sn 5p": 21, "Sn 5s": 2, "Zn 3d": 1, "the rest": 10}, "states_at_the_fermi_level_per_eV_per_atom_of_its_element": {"Co 3d": 1.08, "Zn 3d": 0.014, "Sn 5s": 0.039, "Sn 5p": 0.34}}, "structure": {"cell": {"a": 8.157, "b": 4.166, "c": 5.91}, "sites": [["Co", "4c", 0.1107, 0.25, 0.002], ["Zn", "4c", 0.3659, 0.25, 0.248], ["Sn", "4c", 0.3628, 0.25, 0.7565]], "relaxed_in": "r²SCAN", "starting_structure": "a calculated one from the Alexandria database"}, "ground_state": {"method": "r²SCAN", "program": "our DFT code", "energy_above_hull_meV_per_atom": 81, "magnetic_order": "antiferromagnetic"}, "notes_on_the_results": {"notes": ["Within 1.5 eV of the Fermi level the density of states, per eV and atom and averaged over about 0.1 eV, is highest (1.78) at −0.90 eV. It stays above half of that from −1.88 to −0.53 eV, which reaches beyond those 1.5 eV. Within 1.5 eV of the Fermi level it is lowest (0.29) at the upper end of that range.", "The remaining notes are on the crystal's structure and ground state.", "DFT often gives a metal weak moments that the real one lacks, so this one's may not be real."]}, "run_times": {"this_property": ["Our DFT code, r²SCAN single point with density of states (12 atoms, 270 k-points, 1,408-point k-mesh for the density of states, spin-polarised): 4.0 min on 16 vCPUs (Intel Xeon)."]}}